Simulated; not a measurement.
{"series": "Core levels of the products of the adsorption of ClF3 on the bare (110) faces of zinc-blende semiconductors", "what_changes": "the compound", "about": "These values are gathered from the members' own records, and the series may have further members that aren't given here. A pair of members is compared in the methods that have both. The methods disagree on it if two put it in opposite orders, each by more than any stated margin, and it's otherwise too close to tell if one is within that margin. Signs are counted likewise. A percentage is null where the mean size is within the margin. Agreement between methods doesn't show that they're right.", "quantities": [{"quantity": "Cl 2p3/2 binding energy from the clean face's vacuum level, in eV", "methods_and_checks": ["Plane-wave PAW DFT in VASP 6.6.1, as the difference of total energies with and without a core hole, corrected on a surface for the hole's periodic images. Each functional takes the same structure, which r²SCAN+rVV10 in our DFT code relaxed, mostly from a learned potential's proposal. Each element's binding energies are tied to one measured line, so the functionals' agreement on their size shows little, and it's their changes between members that test them. The runs have a frozen core, and on our test molecules r²SCAN's 2p shifts of Al, Si, P and S were on average 6 to 7% larger than all-electron PySCF's, by up to 0.6 eV, and some metals' were off by as large a share or more. A small shift whose initial- and final-state parts nearly cancel can be off by a larger one. A member with unlike atoms of an element gives the sort that its note names. Unless the quantity names an element, that atom can be of another element from one member to the next, as the one that binds comes first. Outside metals each face has its own zero, its vacuum level, so a change of binding energy between faces includes that of their potentials, and spectra wouldn't show it as it stands. Members can differ in their site and coverage, and their own records have the known errors."], "members": [{"member": "bare GaAs(110)", "note": "2p3/2 of Cl, bonded to As of the surface; its sort is unchecked against measurements", "r²SCAN": 203.57, "HSE06": 203.51, "PBEsol": 203.58}, {"member": "bare InP(110)", "note": "2p3/2 of Cl, bonded to P and In of the surface; its sort is unchecked against measurements", "r²SCAN": 204.91, "HSE06": 204.85, "PBEsol": 204.81}, {"member": "bare In₀.₅Ga₀.₅As(110)", "note": "2p3/2 of Cl, bonded to As and In of the surface; its sort is unchecked against measurements", "r²SCAN": 203.77, "HSE06": 203.77, "PBEsol": 203.7}], "agreement": {"margin": 0.1, "all methods": {"on_each_member's_sign": {"agree": 3, "disagree": 0}, "on_each_pair's_order": {"agree": 3, "disagree": 0}}, "HSE06 against r²SCAN": {"on_each_member's_sign": {"agree": 3, "disagree": 0}, "on_each_pair's_order": {"agree": 3, "disagree": 0}, "mean_difference": -0.04, "mean_absolute_difference_as_percent_of_the_mean_size": 0.0, "mean_absolute_difference_in_changes_between_members_as_percent_of_their_mean_size": 4.5}, "PBEsol against r²SCAN": {"on_each_member's_sign": {"agree": 3, "disagree": 0}, "on_each_pair's_order": {"agree": 3, "disagree": 0}, "mean_difference": -0.0533, "mean_absolute_difference_as_percent_of_the_mean_size": 0.0, "mean_absolute_difference_in_changes_between_members_as_percent_of_their_mean_size": 8.2}}}, {"quantity": "shift from free ClF3's Cl bonded to 3 F, in eV", "methods_and_checks": ["Plane-wave PAW DFT in VASP 6.6.1, as the difference of total energies with and without a core hole, corrected on a surface for the hole's periodic images. Each functional takes the same structure, which r²SCAN+rVV10 in our DFT code relaxed, mostly from a learned potential's proposal. Each element's binding energies are tied to one measured line, so the functionals' agreement on their size shows little, and it's their changes between members that test them. The runs have a frozen core, and on our test molecules r²SCAN's 2p shifts of Al, Si, P and S were on average 6 to 7% larger than all-electron PySCF's, by up to 0.6 eV, and some metals' were off by as large a share or more. A small shift whose initial- and final-state parts nearly cancel can be off by a larger one. A member with unlike atoms of an element gives the sort that its note names. Unless the quantity names an element, that atom can be of another element from one member to the next, as the one that binds comes first. Outside metals each face has its own zero, its vacuum level, so a change of binding energy between faces includes that of their potentials, and spectra wouldn't show it as it stands. Members can differ in their site and coverage, and their own records have the known errors."], "members": [{"member": "bare GaAs(110)", "note": "2p3/2 of Cl, bonded to As of the surface; counted from free ClF3's Cl bonded to 3 F; its sort is unchecked against measurements", "r²SCAN": -9.22, "HSE06": -9.61, "PBEsol": -9.0}, {"member": "bare InP(110)", "note": "2p3/2 of Cl, bonded to P and In of the surface; counted from free ClF3's Cl bonded to 3 F; its sort is unchecked against measurements", "r²SCAN": -7.88, "HSE06": -8.26, "PBEsol": -7.76}, {"member": "bare In₀.₅Ga₀.₅As(110)", "note": "2p3/2 of Cl, bonded to As and In of the surface; counted from free ClF3's Cl bonded to 3 F; its sort is unchecked against measurements", "r²SCAN": -9.02, "HSE06": -9.35, "PBEsol": -8.88}], "agreement": {"margin": 0.1, "all methods": {"on_each_member's_sign": {"agree": 3, "disagree": 0}, "on_each_pair's_order": {"agree": 3, "disagree": 0}}, "HSE06 against r²SCAN": {"on_each_member's_sign": {"agree": 3, "disagree": 0}, "on_each_pair's_order": {"agree": 3, "disagree": 0}, "mean_difference": -0.367, "mean_absolute_difference_as_percent_of_the_mean_size": 4.2, "mean_absolute_difference_in_changes_between_members_as_percent_of_their_mean_size": 4.5}, "PBEsol against r²SCAN": {"on_each_member's_sign": {"agree": 3, "disagree": 0}, "on_each_pair's_order": {"agree": 3, "disagree": 0}, "mean_difference": 0.16, "mean_absolute_difference_as_percent_of_the_mean_size": 1.8, "mean_absolute_difference_in_changes_between_members_as_percent_of_their_mean_size": 7.5}}}, {"quantity": "F 1s binding energy from the clean face's vacuum level, in eV", "methods_and_checks": ["Plane-wave PAW DFT in VASP 6.6.1, as the difference of total energies with and without a core hole, corrected on a surface for the hole's periodic images. Each functional takes the same structure, which r²SCAN+rVV10 in our DFT code relaxed, mostly from a learned potential's proposal. Each element's binding energies are tied to one measured line, so the functionals' agreement on their size shows little, and it's their changes between members that test them. The runs have a frozen core, and on our test molecules r²SCAN's 2p shifts of Al, Si, P and S were on average 6 to 7% larger than all-electron PySCF's, by up to 0.6 eV, and some metals' were off by as large a share or more. A small shift whose initial- and final-state parts nearly cancel can be off by a larger one. A member with unlike atoms of an element gives the sort that its note names. Unless the quantity names an element, that atom can be of another element from one member to the next, as the one that binds comes first. Outside metals each face has its own zero, its vacuum level, so a change of binding energy between faces includes that of their potentials, and spectra wouldn't show it as it stands. Members can differ in their site and coverage, and their own records have the known errors."], "members": [{"member": "bare GaAs(110)", "note": "1s of F, bonded to 2 Ga of the surface; its sort is unchecked against measurements", "r²SCAN": 689.79, "HSE06": 689.67, "PBEsol": 689.67}, {"member": "bare InP(110)", "note": "1s of F, bonded to 2 In of the surface; its sort is unchecked against measurements", "r²SCAN": 689.02, "HSE06": 688.86, "PBEsol": 688.9}, {"member": "bare In₀.₅Ga₀.₅As(110)", "note": "1s of F, bonded to Ga and In of the surface; its sort is unchecked against measurements", "r²SCAN": 688.98, "HSE06": 688.82, "PBEsol": 688.88}], "agreement": {"margin": 0.1, "all methods": {"on_each_member's_sign": {"agree": 3, "disagree": 0}, "on_each_pair's_order": {"agree": 2, "disagree": 0, "too_close_to_tell": 1}}, "HSE06 against r²SCAN": {"on_each_member's_sign": {"agree": 3, "disagree": 0}, "on_each_pair's_order": {"agree": 2, "disagree": 0, "too_close_to_tell": 1}, "mean_difference": -0.147, "mean_absolute_difference_as_percent_of_the_mean_size": 0.0, "mean_absolute_difference_in_changes_between_members_as_percent_of_their_mean_size": 4.9}, "PBEsol against r²SCAN": {"on_each_member's_sign": {"agree": 3, "disagree": 0}, "on_each_pair's_order": {"agree": 2, "disagree": 0, "too_close_to_tell": 1}, "mean_difference": -0.113, "mean_absolute_difference_as_percent_of_the_mean_size": 0.0, "mean_absolute_difference_in_changes_between_members_as_percent_of_their_mean_size": 2.5}}}, {"quantity": "shift from free ClF3's F bonded to Cl, in eV", "methods_and_checks": ["Plane-wave PAW DFT in VASP 6.6.1, as the difference of total energies with and without a core hole, corrected on a surface for the hole's periodic images. Each functional takes the same structure, which r²SCAN+rVV10 in our DFT code relaxed, mostly from a learned potential's proposal. Each element's binding energies are tied to one measured line, so the functionals' agreement on their size shows little, and it's their changes between members that test them. The runs have a frozen core, and on our test molecules r²SCAN's 2p shifts of Al, Si, P and S were on average 6 to 7% larger than all-electron PySCF's, by up to 0.6 eV, and some metals' were off by as large a share or more. A small shift whose initial- and final-state parts nearly cancel can be off by a larger one. A member with unlike atoms of an element gives the sort that its note names. Unless the quantity names an element, that atom can be of another element from one member to the next, as the one that binds comes first. Outside metals each face has its own zero, its vacuum level, so a change of binding energy between faces includes that of their potentials, and spectra wouldn't show it as it stands. Members can differ in their site and coverage, and their own records have the known errors."], "members": [{"member": "bare GaAs(110)", "note": "1s of F, bonded to 2 Ga of the surface; counted from free ClF3's F bonded to Cl (the mean of 3 such atoms, at 693.16 eV in r²SCAN, which lie from 692.35 to 694.77); its sort is unchecked against measurements", "r²SCAN": -3.37, "HSE06": -3.44, "PBEsol": -3.5}, {"member": "bare InP(110)", "note": "1s of F, bonded to 2 In of the surface; counted from free ClF3's F bonded to Cl (the mean of 3 such atoms, at 693.16 eV in r²SCAN, which lie from 692.35 to 694.77); its sort is unchecked against measurements", "r²SCAN": -4.14, "HSE06": -4.25, "PBEsol": -4.27}, {"member": "bare In₀.₅Ga₀.₅As(110)", "note": "1s of F, bonded to Ga and In of the surface; counted from free ClF3's F bonded to Cl (the mean of 3 such atoms, at 693.16 eV in r²SCAN, which lie from 692.35 to 694.77); its sort is unchecked against measurements", "r²SCAN": -4.18, "HSE06": -4.29, "PBEsol": -4.3}], "agreement": {"margin": 0.1, "all methods": {"on_each_member's_sign": {"agree": 3, "disagree": 0}, "on_each_pair's_order": {"agree": 2, "disagree": 0, "too_close_to_tell": 1}}, "HSE06 against r²SCAN": {"on_each_member's_sign": {"agree": 3, "disagree": 0}, "on_each_pair's_order": {"agree": 2, "disagree": 0, "too_close_to_tell": 1}, "mean_difference": -0.0967, "mean_absolute_difference_as_percent_of_the_mean_size": 2.5, "mean_absolute_difference_in_changes_between_members_as_percent_of_their_mean_size": 4.9}, "PBEsol against r²SCAN": {"on_each_member's_sign": {"agree": 3, "disagree": 0}, "on_each_pair's_order": {"agree": 2, "disagree": 0, "too_close_to_tell": 1}, "mean_difference": -0.127, "mean_absolute_difference_as_percent_of_the_mean_size": 3.3, "mean_absolute_difference_in_changes_between_members_as_percent_of_their_mean_size": 1.2}}}, {"quantity": "shift from the substrate's own line, of a surface atom that the species has changed, in eV", "methods_and_checks": ["Plane-wave PAW DFT in VASP 6.6.1, as the difference of total energies with and without a core hole, corrected on a surface for the hole's periodic images. Each functional takes the same structure, which r²SCAN+rVV10 in our DFT code relaxed, mostly from a learned potential's proposal. Each element's binding energies are tied to one measured line, so the functionals' agreement on their size shows little, and it's their changes between members that test them. The runs have a frozen core, and on our test molecules r²SCAN's 2p shifts of Al, Si, P and S were on average 6 to 7% larger than all-electron PySCF's, by up to 0.6 eV, and some metals' were off by as large a share or more. A small shift whose initial- and final-state parts nearly cancel can be off by a larger one. A member with unlike atoms of an element gives the sort that its note names. Unless the quantity names an element, that atom can be of another element from one member to the next, as the one that binds comes first. Outside metals each face has its own zero, its vacuum level, so a change of binding energy between faces includes that of their potentials, and spectra wouldn't show it as it stands. Members can differ in their site and coverage, and their own records have the known errors."], "members": [{"member": "bare GaAs(110)", "note": "2p3/2 of surface Ga bonded to 2 As, and to 2 F of the species; its sort is unchecked against measurements", "r²SCAN": 0.43, "HSE06": 0.46, "PBEsol": 0.39}, {"member": "bare InP(110)", "note": "3d5/2 of surface In bonded to 2 P, and to F and Cl of the species; its sort is unchecked against measurements", "r²SCAN": 0.69, "HSE06": 0.72, "PBEsol": 0.59}, {"member": "bare In₀.₅Ga₀.₅As(110)", "note": "3d5/2 of surface In bonded to 2 As, and to F and Cl of the species; its sort is unchecked against measurements", "r²SCAN": 0.61, "HSE06": 0.66, "PBEsol": 0.51}], "agreement": {"margin": 0.1, "all methods": {"on_each_member's_sign": {"agree": 3, "disagree": 0}, "on_each_pair's_order": {"agree": 2, "disagree": 0, "too_close_to_tell": 1}}, "HSE06 against r²SCAN": {"on_each_member's_sign": {"agree": 3, "disagree": 0}, "on_each_pair's_order": {"agree": 2, "disagree": 0, "too_close_to_tell": 1}, "mean_difference": 0.0367, "mean_absolute_difference_as_percent_of_the_mean_size": 6.4, "mean_absolute_difference_in_changes_between_members_as_percent_of_their_mean_size": 7.7}, "PBEsol against r²SCAN": {"on_each_member's_sign": {"agree": 3, "disagree": 0}, "on_each_pair's_order": {"agree": 2, "disagree": 0, "too_close_to_tell": 1}, "mean_difference": -0.08, "mean_absolute_difference_as_percent_of_the_mean_size": 13.9, "mean_absolute_difference_in_changes_between_members_as_percent_of_their_mean_size": 23.1}}}]}